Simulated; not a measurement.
{"formula": "TlPbI3", "space_group": "Cmcm", "property": "relaxed structure and ground state", "method": {"name": "r²SCAN+D3", "program": "dft", "in_general": "The crystal is relaxed with density functional theory in a plane-wave PAW code, using r²SCAN+D3, with spin. That is r²SCAN, a meta-GGA functional, with the D3(BJ) correction for dispersion forces. DFT starts from a learned potential's guess (PET-MAD or PET-OMat) where that lies near the starting structure, and from the starting structure too where the guess goes far. A few collinear magnetic orders are tried wherever a moment survives, and the relaxation keeps the starting symmetry unless such an order lowers it. All this is at 0 K, for perfectly ordered crystals, without zero-point energy, spin–orbit coupling or a Hubbard U. D3 adds an attraction between pairs of atoms, whose strength goes by their elements and their numbers of neighbours. It is used with Becke–Johnson damping and without its three-body term. D4 has one, but its pair terms differ too, since they depend on charges and have other fitted numbers. In the binding between layers, chains or molecules, that difference outweighed the triples in about half of 38 crystals that we compared. For some elements the pairs' strength can change abruptly with the number of neighbours, which put steps of up to 75 meV per atom in the energies of their measured crystals as we scaled the cells. Such steps turned up with Cr, Mn, Fe, Co, Ni, Ge, Mo, Tc, Ru, Pd, In, Sn, W, Re, Tl and Pb, though seldom with some of them.", "caveats": ["Spin–orbit coupling, which is left out, may narrow this gap. In our tests on 186 insulators with lead, pooled over methods from PBE and r²SCAN to hybrids and G₀W₀, it took 0.3 eV off the gap in the median, and up to 1.4."]}, "notes": ["The dispersion term of r²SCAN+D3 can change abruptly with an atom's number of neighbours. As we scaled measured crystals' cells, this put steps of up to 6 meV per atom in the energies of some with Tl, and of up to 6 meV per atom in the energies of some with Pb. We didn't check this crystal or its elements' references for such a step. One could make its cell and energy wrong."], "structure": {"cell": {"a": 4.629, "b": 15.022, "c": 11.832}, "sites": [["Tl", "4c", 0, 0.2483, 0.25], ["Pb", "4a", 0, 0, 0], ["I", "4c", 0, 0.9196, 0.25], ["I", "8f", 0, 0.3569, 0.5582]], "relaxed_in": "r²SCAN+D3", "starting_structure": "a measured one from the Crystallography Open Database", "before_relaxation": {"space_group": "Cmcm", "cell": {"a": 4.625, "b": 14.885, "c": 11.857}, "sites": [["Tl", "4c", 0, 0.2489, 0.25], ["Pb", "4a", 0, 0, 0], ["I", "4c", 0, 0.9224, 0.25], ["I", "8f", 0, 0.3564, 0.5565]]}}, "values": {"volume_Å3_per_atom": 41.14, "density_g_per_cm3": 6.4, "formation_energy_eV_per_atom": -0.75, "band_gap_eV": 2.5, "least_direct_gap_eV": 2.5, "magnetic_order": "none"}, "measured": ["Measured at an unlisted temperature: a = 4.625 Å, b = 14.885 Å and c = 11.857 Å (Zeitschrift für Naturforschung B 32, 975, 1977; COD 7221381). The relaxed volume is 0.8% larger. In the measured cell, the relaxed fractional coordinates put every atom within 0.05 Å of its measured place."], "notes_on_the_results": {"notes": ["Relaxed TlPbI₃: space group Cmcm, 10 atoms in the primitive cell, 41.14 Å³ per atom, 6.40 g/cm³", "Neighbours: Tl has 8 I (2 at 3.46, 4 at 3.61 and 2 at 4.00 Å). Pb has 6 I (2 at 3.19 and 4 at 3.23 Å) [PbI₆ octahedron, angles 87 to 93°]. I1 has 2 Pb at 3.19 Å and 2 Tl at 3.46 Å. I2 has 2 Pb at 3.23 Å (91° apart) and 3 Tl (2 at 3.61 and 1 at 4.00 Å).", "Formation energy: −0.750 eV per atom, from hcp Tl (space group P6_3/mmc), fcc Pb (space group Fm-3m) and solid I₂ (space group Cmce).", "Magnetism: no moments survive from a start with parallel spins.", "Band gap (r²SCAN+D3): 2.50 eV, direct, at the zone-boundary point k = (0, 1, 0). Spin–orbit coupling, which is left out, may narrow this gap. In our tests on 186 insulators with lead, pooled over methods from PBE and r²SCAN to hybrids and G₀W₀, it took 0.3 eV off the gap in the median, and up to 1.4. Here k is in the reciprocal axes of the conventional cell."]}, "run_times": {"this_calculation": ["r²SCAN+D3 single point (10 atoms, 24 k-points, spin-polarised): 15 s on 4 vCPUs (AMD EPYC).", "r²SCAN+D3 relaxation (10 atoms, 24 k-points, 6 steps): 18 s on 4 vCPUs (AMD EPYC).", "r²SCAN+D3 relaxation (10 atoms, 96 k-points, 3 steps): 13 s on 16 vCPUs (AMD EPYC).", "r²SCAN+D3 single point with band energies, 2 runs (10 atoms, 24 k-points): 8 s (bands at 4 k-points) and 41 s (bands at 49 k-points) on 4 vCPUs (AMD EPYC).", "s-dftd3, D3 dispersion energies at several volumes (10 atoms): 1 s on 4 vCPUs (Intel Xeon).", "Together these used 9.0 vCPU-minutes."]}}